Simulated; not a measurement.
{"formula": "Mg6Rh2Pd", "space_group": "P-3m1", "property": "Bader charges", "method": {"name": "r²SCAN, with Bader's analysis of the density", "program": "our DFT code", "known_error": "In our tests on over 100 crystals, our DFT code's and VASP's mean charges of an element differed by 0.01 e in the median, and by about 0.3 e at most, in perchlorates, where our DFT code's match a calculation with all the electrons."}, "notes": ["Sites are numbered by element in the order of the structure's list, and are given only where an element's atoms differ by 0.05 e or more.", "A Bader charge is not an oxidation state: in a salt it's usually smaller, and in an alloy it also counts how the atoms share the space.", "Our own script averages the atoms' charges, and gives any maximum of the density on a bond between two like atoms of a non-metal or metalloid to those atoms.", "Electrons between the atoms, as in an electride, count as an atom's unless the density has a maximum there."], "values": {"mean_charges_e": {"Mg": 1.49, "Rh": -3.51, "Pd": -1.92}, "charges_of_unlike_sites_e": {"Mg1": 1.48, "Mg2": 1.56, "Mg3": 1.43}, "mean_basin_volumes_Å3": {"Mg": 6.4, "Rh": 41.9, "Pd": 28.0}}, "structure": {"cell": {"a": 4.525, "c": 8.486}, "sites": [["Mg", "2c", 0, 0, 0.2999], ["Mg", "2d", "1/3", "2/3", 0.0935], ["Mg", "2d", "1/3", "2/3", 0.4366], ["Rh", "2d", "1/3", "2/3", 0.7613], ["Pd", "1a", 0, 0, 0]], "relaxed_in": "r²SCAN", "starting_structure": "a calculated one from the Alexandria database"}, "ground_state": {"method": "r²SCAN", "program": "our DFT code", "energy_above_hull_meV_per_atom": 26, "magnetic_order": "none"}, "run_times": {"this_property": ["Our DFT code, r²SCAN single point with Bader charges (9 atoms, 726 k-points): 24 s on 4 vCPUs (AMD EPYC)."]}}